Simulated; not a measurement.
{"material": "amorphous Sr₀.₈Si₀.₂O₁.₂ on InP", "family": "amorphous insulators on silicon, germanium and other cubic channels", "design": {"channel": "InP", "host": "Sr", "guest": "Si", "share": 0.2, "nitrogen": 0}, "what": "one cell of amorphous Sr₀.₈Si₀.₂O₁.₂", "formula": "Sr36O54Si9", "method": "Quenched from the melt with the learned potential PET-MAD, which also gave the vibrations, and relaxed with its cell in r²SCAN (our DFT code). The gap with vibrations is from one snapshot, so its difference from the gap at rest is noisy. A gap is at Γ. It passes over one filled level for every 20 anions, and up to as many empty ones that are spread over fewer than ten atoms. Our DFT code is version 0.2.0, and VASP is version 6.6.1, in our patched build r10. PET-MAD gives forces in two ways, as the gradient of its energy and by a quicker direct prediction, which needn't agree with it. This cell was quenched with the gradient, and the glasses in the method's own check against measurements with the direct forces. The optical permittivity is from r²SCAN in VASP.", "check_against_measurements": {"summary": "This method failed its check, against internal photoemission from one group on 12 channels and photoemission from seven groups on silicon. Between channels, a change in the insulator's conduction edge over the channel's valence edge was 0.68 eV off (root mean square), where 0.5 was allowed and predicting no change gives 0.70. A change of insulator was 0.69 eV off for electrons, against 0.64, and 0.87 for holes, against 0.92. Without silica, both were about twice as far off as predicting no change. Against internal photoemission, the conduction edges of insulators other than silica lay 0.5 eV too low on silicon, on average, and 0.5 eV too high on germanium. Barriers for holes were 0.7 eV too high on average, and Al₂O₃'s and HfO₂'s on silicon 0.9 to 2.3 eV too high. Nine of the alloy channels weren't compared, SiGe among them. The channel's gap, which the barrier for electrons subtracts, is unchecked, as are the density, the permittivity and the bonds.", "properties": {}}, "caveats": ["By our own rule, a cell is partly crystallised if its cations' strongest Bragg peak is over half a perfect crystal's. Glassy ones have 0.15 to 0.4 of it, and some lie between.", "The hybrid's gaps of these glasses can miss those of real films by about 2 eV either way. Silica's is 9.9 eV against a measured 8.9 (Afanas'ev and Stesmans, 2000)."], "quench_ps": 13.8, "partly_crystallised": false, "density_g_cm3": 4.113, "optical_permittivity_zz": 3.002, "gap_ev": {"r2scan": 3.406, "hse06": 4.369, "dielectric_dependent_pbe0": 5.824, "dielectric_dependent_pbe0_with_vibrations": 5.73}, "cations": {"Si": {"anions_around": 4.0, "median_bond_angstrom": 1.64}, "Sr": {"anions_around": 5.694, "median_bond_angstrom": 2.533}}, "largest_force_left_ev_angstrom": 0.029, "structure_from_learned_potential": {"lattice_angstrom": [[12.065, 0.0, 0.0], [0.0, 12.065, 0.0], [0.0, 0.0, 12.065]], "sites_fractional": [["Si", 0.7095, 0.9022, 0.5177], ["O", 0.9961, 0.1769, 0.2726], ["O", 0.1552, 0.8492, 0.864], ["Sr", 0.7774, 0.4882, 0.4407], ["Sr", 0.873, 0.0724, 0.5843], ["Sr", 0.9834, 0.3228, 0.663], ["Sr", 0.4088, 0.224, 0.9073], ["Sr", 0.3169, 0.4117, 0.3871], ["O", 0.0059, 0.3418, 0.0054], ["O", 0.7834, 0.0782, 0.0653], ["O", 0.2044, 0.0915, 0.1081], ["Sr", 0.5735, 0.8976, 0.2781], ["O", 0.2433, 0.4557, 0.2114], ["Sr", 0.356, 0.4673, 0.0478], ["O", 0.4434, 0.0547, 0.9989], ["Sr", 0.8529, 0.6623, 0.9739], ["Sr", 0.3817, 0.1084, 0.1929], ["O", 0.6783, 0.6152, 0.8508], ["Si", 0.3211, 0.1276, 0.6775], ["Sr", 0.1617, 0.2787, 0.1838], ["O", 0.9682, 0.0252, 0.9748], ["O", 0.0342, 0.9768, 0.6355], ["Sr", 0.4817, 0.137, 0.453], ["O", 0.3612, 0.754, 0.5665], ["Sr", 0.9098, 0.4384, 0.1637], ["Si", 0.9525, 0.2745, 0.3579], ["Sr", 0.8578, 0.2106, 0.9227], ["O", 0.9073, 0.6617, 0.4251], ["Sr", 0.3489, 0.8855, 0.9477], ["Si", 0.1138, 0.3938, 0.937], ["Si", 0.2608, 0.6612, 0.5795], ["O", 0.2254, 0.2166, 0.6422], ["Sr", 0.8, 0.6363, 0.6794], ["O", 0.3253, 0.6855, 0.0734], ["Si", 0.5447, 0.4189, 0.5239], ["Si", 0.6535, 0.6028, 0.1715], ["O", 0.6013, 0.1284, 0.2604], ["Sr", 0.8464, 0.7461, 0.261], ["O", 0.8087, 0.8775, 0.9563], ["O", 0.4151, 0.7325, 0.2769], ["Sr", 0.0684, 0.998, 0.2025], ["O", 0.4364, 0.4457, 0.8594], ["O", 0.6649, 0.2571, 0.8954], ["O", 0.2931, 0.2171, 0.3473], ["O", 0.4948, 0.8226, 0.0969], ["Sr", 0.1265, 0.6464, 0.8219], ["Sr", 0.2067, 0.8993, 0.6847], ["Sr", 0.5102, 0.6488, 0.4314], ["O", 0.2552, 0.5873, 0.4674], ["O", 0.5201, 0.4432, 0.39], ["Sr", 0.6216, 0.7939, 0.9399], ["Sr", 0.9863, 0.8334, 0.4994], ["Sr", 0.2947, 0.8494, 0.3925], ["O", 0.443, 0.1824, 0.697], ["O", 0.8229, 0.3036, 0.3214], ["Sr", 0.614, 0.4399, 0.9459], ["Sr", 0.2956, 0.3939, 0.7258], ["O", 0.9007, 0.4797, 0.5919], ["O", 0.0218, 0.3888, 0.3366], ["O", 0.606, 0.8196, 0.4902], ["O", 0.7775, 0.9319, 0.402], ["O", 0.1172, 0.9292, 0.3768], ["O", 0.5193, 0.6004, 0.1325], ["O", 0.2188, 0.3071, 0.9569], ["O", 0.6154, 0.5289, 0.5695], ["O", 0.3313, 0.0335, 0.5774], ["Sr", 0.1537, 0.6159, 0.1562], ["O", 0.6182, 0.3064, 0.5269], ["Sr", 0.0468, 0.5474, 0.4757], ["Si", 0.8608, 0.9704, 0.0388], ["O", 0.4246, 0.4183, 0.5805], ["Sr", 0.6059, 0.3338, 0.2492], ["O", 0.14, 0.7242, 0.5896], ["Sr", 0.6484, 0.2106, 0.7024], ["O", 0.6546, 0.0194, 0.569], ["O", 0.1487, 0.5163, 0.983], ["O", 0.4209, 0.9819, 0.3454], ["Sr", 0.9559, 0.8893, 0.8069], ["O", 0.2797, 0.5928, 0.694], ["O", 0.8524, 0.1922, 0.7307], ["Sr", 0.603, 0.1423, 0.0491], ["O", 0.9685, 0.223, 0.4816], ["O", 0.4731, 0.8053, 0.8082], ["O", 0.6711, 0.6213, 0.3032], ["O", 0.7994, 0.8561, 0.6085], ["Sr", 0.7956, 0.0909, 0.2725], ["O", 0.7077, 0.4837, 0.1322], ["O", 0.4874, 0.3094, 0.0889], ["Si", 0.434, 0.7134, 0.1453], ["O", 0.9388, 0.6943, 0.8026], ["O", 0.7089, 0.7075, 0.11], ["Sr", 0.1616, 0.1158, 0.4661], ["O", 0.889, 0.9213, 0.1617], ["O", 0.2887, 0.0623, 0.7918], ["Sr", 0.4871, 0.6061, 0.7447], ["O", 0.9556, 0.6228, 0.1447], ["Sr", 0.4875, 0.9029, 0.6426], ["Sr", 0.1472, 0.0995, 0.9274], ["O", 0.0936, 0.4072, 0.8046]]}, "structure_after_r2scan": {"lattice_angstrom": [[12.296, -0.063, 0.139], [-0.063, 11.646, -0.442], [0.139, -0.442, 12.059]], "sites_fractional": [["Si", 0.7104, 0.8925, 0.518], ["O", 0.9762, 0.1137, 0.3337], ["O", 0.1567, 0.8568, 0.9071], ["Sr", 0.7938, 0.4846, 0.4138], ["Sr", 0.8832, 0.0973, 0.5372], ["Sr", 0.973, 0.3542, 0.6601], ["Sr", 0.4031, 0.2204, 0.9071], ["Sr", 0.3411, 0.4613, 0.3946], ["O", 0.9745, 0.3731, 0.9751], ["O", 0.7814, 0.1276, 0.0698], ["O", 0.177, 0.0959, 0.1633], ["Sr", 0.5466, 0.9302, 0.3084], ["O", 0.2054, 0.5093, 0.2641], ["Sr", 0.325, 0.4857, 0.0276], ["O", 0.3951, 0.0419, 0.9951], ["Sr", 0.9744, 0.8063, 0.9763], ["Sr", 0.3689, 0.1085, 0.1911], ["O", 0.6644, 0.5687, 0.8369], ["Si", 0.3206, 0.0963, 0.6757], ["Sr", 0.1871, 0.3095, 0.1858], ["O", 0.947, 0.0314, 0.9458], ["O", 0.9885, 0.957, 0.6124], ["Sr", 0.4433, 0.1896, 0.4701], ["O", 0.3711, 0.6682, 0.5326], ["Sr", 0.9571, 0.5263, 0.1384], ["Si", 0.9628, 0.2531, 0.3624], ["Sr", 0.8367, 0.2391, 0.917], ["O", 0.9355, 0.611, 0.3406], ["Sr", 0.356, 0.8442, 0.945], ["Si", 0.0966, 0.4056, 0.9332], ["Si", 0.2631, 0.6318, 0.6045], ["O", 0.2771, 0.1851, 0.5891], ["Sr", 0.7914, 0.6214, 0.6894], ["O", 0.3584, 0.6929, 0.0839], ["Si", 0.5645, 0.4143, 0.522], ["Si", 0.6833, 0.5857, 0.1641], ["O", 0.5797, 0.1128, 0.2271], ["Sr", 0.8482, 0.7683, 0.26], ["O", 0.7564, 0.9298, 0.9468], ["O", 0.4418, 0.7353, 0.2856], ["Sr", 0.0552, 0.9554, 0.221], ["O", 0.4219, 0.4301, 0.8572], ["O", 0.6239, 0.2236, 0.8999], ["O", 0.3099, 0.2624, 0.3431], ["O", 0.5286, 0.8372, 0.1116], ["Sr", 0.1077, 0.6377, 0.8071], ["Sr", 0.1418, 0.915, 0.7187], ["Sr", 0.551, 0.6566, 0.4343], ["O", 0.2153, 0.5076, 0.5528], ["O", 0.5438, 0.4353, 0.3894], ["Sr", 0.6545, 0.7445, 0.9521], ["Sr", 0.9946, 0.7692, 0.5056], ["Sr", 0.303, 0.8447, 0.4464], ["O", 0.4506, 0.1253, 0.6961], ["O", 0.8334, 0.2718, 0.3875], ["Sr", 0.5965, 0.4269, 0.9499], ["Sr", 0.2876, 0.3847, 0.7035], ["O", 0.9159, 0.5142, 0.5716], ["O", 0.0067, 0.3408, 0.2732], ["O", 0.5831, 0.8551, 0.4948], ["O", 0.7606, 0.9442, 0.4035], ["O", 0.1305, 0.8498, 0.3639], ["O", 0.5564, 0.6125, 0.1171], ["O", 0.1879, 0.3156, 0.9727], ["O", 0.6357, 0.5276, 0.5678], ["O", 0.3146, 0.9614, 0.6255], ["Sr", 0.185, 0.696, 0.2098], ["O", 0.6198, 0.2906, 0.5299], ["Sr", 0.0662, 0.4914, 0.4211], ["Si", 0.8402, 0.0089, 0.0259], ["O", 0.4441, 0.4135, 0.5806], ["Sr", 0.5655, 0.3202, 0.2158], ["O", 0.1672, 0.7289, 0.6032], ["Sr", 0.6486, 0.1983, 0.6989], ["O", 0.7055, 0.9951, 0.6208], ["O", 0.1256, 0.5355, 0.9913], ["O", 0.3786, 0.0134, 0.3703], ["Sr", 0.8516, 0.9278, 0.7513], ["O", 0.2916, 0.6137, 0.7333], ["O", 0.8462, 0.2088, 0.7161], ["Sr", 0.5926, 0.054, 0.018], ["O", 0.033, 0.2742, 0.4775], ["O", 0.5119, 0.7928, 0.8228], ["O", 0.6902, 0.6321, 0.2934], ["O", 0.7817, 0.7871, 0.5587], ["Sr", 0.7754, 0.1037, 0.268], ["O", 0.7, 0.4488, 0.1391], ["O", 0.4168, 0.3207, 0.0975], ["Si", 0.4683, 0.7219, 0.1527], ["O", 0.933, 0.7432, 0.7863], ["O", 0.7734, 0.6567, 0.0954], ["Sr", 0.1845, 0.1247, 0.4177], ["O", 0.8708, 0.9415, 0.1346], ["O", 0.2486, 0.1085, 0.7898], ["Sr", 0.4936, 0.585, 0.7398], ["O", 0.0144, 0.7376, 0.145], ["Sr", 0.5043, 0.9147, 0.6792], ["Sr", 0.1546, 0.0813, 0.9665], ["O", 0.1041, 0.4185, 0.7983]]}, "run_times": ["r²SCAN and HSE06 on the channel's crystal in our DFT code (8 atoms): 28 s on 16 vCPUs (AMD EPYC).", "melt and quench of the insulator on the channel with PET-MAD, 10 runs (243 atoms): 553 to 802 s each on 16 vCPUs (Intel Xeon).", "r²SCAN relaxation of the stack in our DFT code, 10 runs (243 atoms): 340 to 906 s each on 16 vCPUs (AMD EPYC, Intel Xeon).", "melt, quench and vibrations of the glass with PET-MAD, on its energy's gradient, 6 runs (99 atoms): 2,998 to 3,094 s each on 4 vCPUs (AMD EPYC).", "r²SCAN relaxation of the glass in our DFT code, 6 runs (99 atoms): 210 to 465 s each on 16 vCPUs (AMD EPYC, Intel Xeon).", "levels of the glass in our DFT code, once with HSE06 and twice with dielectric-dependent PBE0, 6 runs (99 atoms): 215 to 635 s each on 16 vCPUs (AMD EPYC, Intel Xeon)."]}